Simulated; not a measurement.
{"formula": "LiSrTiF6", "space_group": "Cc", "property": "a calculation that gave no result", "of": {"calculation": "magnetocrystalline anisotropy", "settings": {"functional": "r2SCAN", "self-consistent": false}}, "method": {"name": "magnetocrystalline anisotropy, for the crystal as relaxed in r²SCAN+U (U = 1.4 eV on Ti)", "program": "dft"}, "notes": ["The remaining notes are on the crystal's structure and ground state.", "In our tests on five chlorides and bromides, the gap in r²SCAN with a U was up to 1.5 eV too narrow. We have tested no fluoride, whose gap may be several eV too narrow.", "r²SCAN+U can choose the wrong magnetic order, or give one to a crystal that really has none.", "A U can give moments to a compound with one d electron that really has none, as it does the metal SrVO₃, and VO₂, whose ions really pair.", "With a U, an order of the d orbitals can distort a crystal far more than it really does."], "caution": "The crystal's structure or ground state is in some doubt; see the notes after the results.", "structure": {"cell": {"a": 5.27, "b": 9.037, "c": 10.442, "beta": 90.26}, "sites": [["Li", "4a", 0, 0.1698, 0], ["Sr", "4a", 0.0103, 0.4991, 0.2497], ["Ti", "4a", 0.0074, 0.1662, 0.4999], ["F", "4a", 0.1443, 0.0062, 0.6031], ["F", "4a", 0.1877, 0.3158, 0.6079], ["F", "4a", 0.1916, 0.3183, 0.1046], ["F", "4a", 0.3204, 0.1779, 0.394], ["F", "4a", 0.3334, 0.1874, 0.8961], ["F", "4a", 0.3714, 0.4984, 0.3939]], "relaxed_in": "r²SCAN+U (U = 1.4 eV on Ti)", "starting_structure": "a calculated one from the Materials Project"}, "ground_state": {"method": "r²SCAN+U", "program": "dft", "energy_above_hull_meV_per_atom": 18, "magnetic_order": "ferromagnetic", "kind_of_order_is_decided_in_this_method": false}, "notes_on_the_results": {"notes": ["The anisotropy is not settled, since second variation couldn't be solved, and self-consistent runs alone aren't made for an order of so low a symmetry. The finest k-mesh has 42 points, with a smearing of 0.05 eV.", "The remaining notes are on the crystal's structure and ground state.", "The crystal's relaxation began in space group P-31c with 18 atoms in the primitive cell, and didn't keep that symmetry.", "The magnetic order is undecided, since the lowest states are too close to rank with confidence."]}, "run_times": {"this_calculation": ["r²SCAN single point with force-theorem magnetic anisotropy, stopped by an error (18 atoms, 42 k-points, spin-polarised): 50 s on 16 vCPUs (Intel Xeon).", "r²SCAN single point (18 atoms, 42 k-points, spin-polarised): 89 s on 4 vCPUs (Intel Xeon).", "pymatgen, Ewald sums of magnetic dipoles: 1 s on 4 vCPUs (Intel Xeon).", "Together these used 19 vCPU-minutes."]}}